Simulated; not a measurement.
{"formula": "MgCoFe4O8", "space_group": "R3m", "property": "lattice thermal conductivity", "of": {"temperature_K": 300}, "method": {"name": "the phonons' Boltzmann equation with three-phonon, four-phonon and isotope scattering but none by spins, and wave-like tunnelling between branches, on forces from r²SCAN+U", "program": "The DFT code, phono3py 4.13 and FourPhonon 1.3, with our own scripts for the force constants", "known_error": "In our test of r²SCAN near 300 K on 44 crystals that are bonded in three dimensions, it lay typically 13% above single crystals' measured values and 50% above polycrystals', and one in ten was off by a factor of 2. None of those was a metal or a magnet, or held hydrogen."}, "notes": ["The conductivity is a mean over directions, for the perfect lattice as it is at 0 K, whether or not that survives to this temperature.", "The force constants were fitted to the forces in 100 randomly displaced supercells, with Born charges found by perturbation theory with PBEsol+U, on the crystal as relaxed in that, with a U of 3.32 eV on Co and 3.5 eV on Fe.", "The forces are those of the ferrimagnetic state that was calculated, at 0 K. Heat that the spins carry is left out, and so is their scattering of phonons. That scattering would lower the lattice's part, above all where the spins are disordered. In our test at 300 K, MnF₂, MnO and MnTe, and NiO and Fe₂O₃ with a U, came out at 0.7 to 1.4 times their measured conductivities, but Cr₂O₃ at 3.4 times.", "The strongest bonds set the cubic forces' share, which says little of a loosely held atom.", "The carriers' medians are weighted by the heat that each mode carries, and that of the free path needn't be the product of the other two. These medians follow whichever modes still carry the heat, so more scattering can raise them.", "Branches are counted from the lowest at each wavevector.", "The phonons' mesh has 729 wavevectors, and a listed mode's share of the heat is that of all its equivalent wavevectors together. The modes nearest Γ also stand for the longer waves that the mesh misses, so their shares, and those of the lowest frequencies, depend on the mesh.", "Tunnelling between branches is in the conductivity, and is left out of the shares of the heat and of the medians.", "The crystal is taken as perfectly ordered, and any mixing of its elements on one kind of site, as in a solid solution, would usually lower the conductivity, and greatly if their masses differ widely.", "An element's sites are numbered in the order in which the structure lists them.", "The heat capacity and the diffusivity too are the vibrations' alone.", "Wavevectors q are in the reciprocal axes of the conventional cell.", "The remaining notes are on the crystal's structure and ground state.", "In our tests on oxides, the gap in r²SCAN with a U missed measured ones by 0.5 eV on average, and was about as often too wide as too narrow.", "r²SCAN+U can choose the wrong magnetic order, or give one to a crystal that really has none."], "values": {"conductivity_W_per_m_K": 19, "conductivity_by_axis_W_per_m_K": {"a": 19, "b": 19, "c": 18}, "isotopically_pure_conductivity_W_per_m_K": 19, "conductivity_in_100_nm_grains_W_per_m_K": 8.4, "conductivity_by_axis_within_one_100_nm_grain_W_per_m_K": {"a": 8.6, "b": 8.6, "c": 8.0}, "frequency_below_which_heat_is_carried_in_100_nm_grains_cm-1": {"50%": 103, "90%": 251}, "percent_of_heat_by_the_lowest_three_branches_in_100_nm_grains": 75, "lattice_thermal_diffusivity_mm2_per_s": 6.4, "isochoric_heat_capacity_MJ_per_m3_K": 2.98, "heat_carriers": {"median_free_path_nm": 140, "median_speed_km_per_s": 3.9, "median_lifetime_ps": 31, "percent_of_heat_capacity_that_carries_half_the_heat": 0.46}, "frequency_below_which_heat_is_carried_cm-1": {"50%": 72, "90%": 153}, "percent_of_heat_by_frequency_cm-1": {"0 to 50": 23, "50 to 75": 28, "75 to 100": 22, "100 to 125": 14, "125 to 150": 3, "150 to 175": 2, "175 to 200": 1, "200 to 225": 2, "225 to 250": 2, "over 250": 5}, "percent_of_heat_by_branch": {"1": 24, "2": 39, "3": 26, "4": 1, "5": 0, "6": 2, "7 to 42": 8}, "modes_that_carry_the_most_heat": [{"branch": 3, "at": "q = (1/9, 0, 0)", "equivalent_wavevectors": 6, "frequency_cm-1": 57, "speed_km_per_s": 7.8, "lifetime_ps": 69, "percent_of_heat": 8.9}, {"branch": 2, "at": "q = (1/9, 0, 0)", "equivalent_wavevectors": 6, "frequency_cm-1": 30, "speed_km_per_s": 4.2, "lifetime_ps": 140, "percent_of_heat": 5.2}, {"branch": 2, "at": "q = (1/9, 0, 1/3)", "equivalent_wavevectors": 6, "frequency_cm-1": 45, "speed_km_per_s": 4.3, "lifetime_ps": 99, "percent_of_heat": 3.7}, {"branch": 1, "at": "q = (1/9, 0, 0)", "equivalent_wavevectors": 6, "frequency_cm-1": 26, "speed_km_per_s": 3.7, "lifetime_ps": 110, "percent_of_heat": 3.3}, {"branch": 2, "at": "q = (0, 1/9, 1/3)", "equivalent_wavevectors": 6, "frequency_cm-1": 45, "speed_km_per_s": 4.2, "lifetime_ps": 97, "percent_of_heat": 3.3}, {"branch": 3, "at": "q = (1/9, 0, 1/3)", "equivalent_wavevectors": 6, "frequency_cm-1": 80, "speed_km_per_s": 7.3, "lifetime_ps": 31, "percent_of_heat": 3.3}, {"branch": 1, "at": "q = (0, 1/9, 1/3)", "equivalent_wavevectors": 6, "frequency_cm-1": 45, "speed_km_per_s": 4.3, "lifetime_ps": 92, "percent_of_heat": 3.3}, {"branch": 3, "at": "q = (0, 0, 1/3)", "equivalent_wavevectors": 2, "frequency_cm-1": 60, "speed_km_per_s": 7.8, "lifetime_ps": 59, "percent_of_heat": 3.0}], "heat_capacity_weighted_anharmonic_linewidth_percent_of_frequency": 1.6, "cubic_forces_at_classical_thermal_displacements_percent_of_harmonic": 16, "four_phonon_percent_of_heat_carrying_phonons_scattering": 4, "tunnelling_percent_of_conductivity": 3}, "structure": {"cell": {"a": 5.946, "c": 14.593}, "sites": [["Mg", "3a", 0, 0, 0], ["Co", "3a", 0, 0, 0.3772], ["Fe", "3a", 0, 0, 0.6217], ["Fe", "9b", 0.1691, 0.8309, 0.8318], ["O", "3a", 0, 0, 0.2417], ["O", "3a", 0, 0, 0.7538], ["O", "9b", 0.1545, 0.8455, 0.0888], ["O", "9b", 0.1745, 0.8255, 0.5783]], "relaxed_in": "r²SCAN+U (U = 2.3 eV on Co and 2.5 eV on Fe)", "starting_structure": "a calculated one from the Materials Project"}, "ground_state": {"method": "r²SCAN+U", "program": "dft", "energy_above_hull_meV_per_atom": 13, "magnetic_order": "ferrimagnetic"}, "notes_on_the_results": {"notes": ["The conductivity would be 4% higher without four-phonon scattering, and unchanged in the relaxation-time approximation.", "Our own correction for the longest sound waves, which phono3py's mesh samples poorly, gives 16% of the conductivity.", "The grains' walls are taken to scatter every phonon. The conductivity in grains includes 0.47 W/(m K) of tunnelling, which was calculated again with the walls' scattering added to the modes' widths. The values by axis within one grain include tunnelling.", "By the fitted force constants, the lowest optical mode at Γ is 127 cm⁻¹, moving the atoms mostly perpendicular to c, with 93% of its kinetic energy on Fe (93% on Fe2); and the lowest mode of the waves that double the cell, at q = (0, 0, 3/2), is 94 cm⁻¹, moving the atoms mostly perpendicular to c, with 65% of its kinetic energy on Fe (58% on Fe2), 23% on O and 12% on Co. A mode can be low because its atoms are heavy, so these shares needn't show which atom is held most loosely.", "A separate calculation of its harmonic spectrum, by frozen waves, found no imaginary mode at its own wavevectors."]}, "run_times": {"this_property": ["Drawing of randomly displaced supercells: 2 s on 4 vCPUs (Intel Xeon).", "r²SCAN+U single point, 104 runs (spin-polarised): from 18 s (42 atoms, 12 k-points) to 1.9 min (70 atoms, 12 k-points) on 16 vCPUs, summing to 64 min.", "PBEsol+U single point, 6 runs (14 atoms, spin-polarised): from 6 s (50 k-points, light settings) to 26 s (400 k-points) on 4 vCPUs (AMD EPYC), summing to 82 s.", "PBEsol+U search for the lowest filling of the orbitals, 2 runs (14 atoms, 16 k-points, spin-polarised, light settings): 4 to 19 s each on 4 vCPUs (AMD EPYC).", "PBEsol+U relaxation (14 atoms, 5×5×5 k-mesh, spin-polarised, 5 steps): 19 s on 4 vCPUs (AMD EPYC).", "PBEsol+U single point with band energies (14 atoms, 320 k-points, bands at 101 k-points, spin-polarised): 22 s on 16 vCPUs (AMD EPYC).", "PBEsol+U single point with band energies, 2 runs (14 atoms, 320 k-points, spin-polarised): 23 s (bands at 20 k-points) and 23 s (bands at 11 k-points) on 4 vCPUs (AMD EPYC).", "PBEsol+U DFPT permittivity and Born charges with their ground state (14 atoms, 196 k-points, further k-points of its own for the field's response, spin-polarised): 39 s on 16 vCPUs (AMD EPYC).", "phono3py and FourPhonon, phonon Boltzmann transport with three-phonon scattering and randomly sampled four-phonon processes, after a fit of force constants to given forces (14 atoms, 729 three-phonon q-points): 4.7 min on 16 vCPUs (AMD EPYC).", "Together these used 19 vCPU-hours."]}}